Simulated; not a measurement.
{"formula": "SrGa2Ge2O8", "space_group": "P2_1/c", "property": "point defect", "of": {"defect": "Ge on Ga's site", "site": ["Ga", "4e", 0.069, 0.6934, 0.0532]}, "method": {"name": "r²SCAN supercell at one k-point, searched from several starting structures in PBEsol, relaxed in VASP, given its energies by single points in our DFT code, corrected for its size, and set against HSE06's band edges", "program": "VASP 6.6.1 for the supercells' structures, with our DFT code for their energies, our DFT code for the band edges and the permittivity, and pydefect 0.10.1 for the correction", "known_error": "This sort of defect wasn't checked systematically, but donors' levels deeper than 0.1 eV were 0.4 eV from measured ones on average, and anion vacancies' 0.6 eV; formation energies were 0.5 eV off for Schottky and Frenkel pairs, nearly all in halides, and a like calculation of neutral oxygen vacancies was 0.8 eV off. All those tests but the oxygen vacancies' had VASP's energies for the supercells, and not our DFT code's. The cells weren't relaxed again in our DFT code, which would usually change the energies only slightly."}, "notes": ["The remaining notes are on the crystal's structure and ground state.", "The gap in r²SCAN is typically 20 to 30% too narrow, by our tests."], "caution": "Some of these results are doubtful; see the notes after them.", "values": {"host_band_gap_eV": 5.15, "stable_charges": null, "transition_levels": [{"charges": "+1/0", "above_valence_band_eV": null, "below_conduction_band_eV": null}, {"charges": "0/-1", "above_valence_band_eV": null, "below_conduction_band_eV": null}], "formation_energy_with_fermi_level_at_valence_band_top_eV": {"+1": -3.47, "0": null, "-1": 5.79}, "formation_energy_with_fermi_level_in_mid_gap_eV": -0.9, "growth_for_these_energies": {"favours_the_defect": "most", "chemical_potentials_from_elements_at_0_K_eV": {"Ge": 0.0, "Ga": -1.19}, "in_equilibrium_with": ["elemental Ge", "solid SrGe₄O₉ from the Materials Project", "solid Sr₂Ga₂GeO₇ from our own calculations"]}, "opposite_growth": {"chemical_potentials_from_elements_at_0_K_eV": {"Ge": -3.39, "Ga": -3.57}, "in_equilibrium_with": ["O₂ gas at 1000 K and 1 bar", "solid Ga₂O₃ from the Materials Project", "solid Sr₂Ga₂GeO₇ from our own calculations"], "adds_to_formation_energy_eV": 1.01}, "unpaired_electrons": {"+1": 0, "0": 1, "-1": 0}}, "structure": {"cell": {"a": 8.592, "b": 9.694, "c": 9.214, "beta": 90.51}, "sites": [["Sr", "4e", 0.2499, 0.0869, 0.1152], ["Ga", "4e", 0.069, 0.6934, 0.0532], ["Ga", "4e", 0.4329, 0.0762, 0.7348], ["Ge", "4e", 0.0618, 0.0799, 0.7428], ["Ge", "4e", 0.4411, 0.6986, 0.0575], ["O", "4e", 0.0166, 0.0789, 0.3089], ["O", "4e", 0.0666, 0.6271, 0.6183], ["O", "4e", 0.0697, 0.1976, 0.6001], ["O", "4e", 0.2448, 0.075, 0.8292], ["O", "4e", 0.2614, 0.6348, 0.0022], ["O", "4e", 0.4243, 0.1981, 0.5843], ["O", "4e", 0.433, 0.6296, 0.6174], ["O", "4e", 0.4809, 0.0917, 0.3055]], "relaxed_in": "r²SCAN", "starting_structure": "a measured one from the Crystallography Open Database"}, "ground_state": {"method": "r²SCAN", "program": "our DFT code", "energy_above_hull_meV_per_atom": 0, "magnetic_order": "none"}, "notes_on_the_results": {"notes": ["Charges from +1 to −1 were calculated, in a supercell of 104 atoms whose images lie 12.5 Å apart. There, at one mean-value k-point, away from Γ, VASP relaxed 13 defect structures with PBEsol, and then, with r²SCAN, the best at each charge that the defect held. A relaxation stops, often at its first step in the second functional, once it is predicted to gain under 4 meV more in the first or 8 meV in the second, and that gain is counted. One that runs out of steps may have up to 50 meV left. The size correction (after Kumagai and Oba) uses a static permittivity of 7.0 to 7.6 by axis. Of two sites it is on the one that is lowest at a charge of +1, by 0.02 eV in PBEsol. Its other charges were started only there, and on another site its levels may differ.", "Aligned by the mean electrostatic potential, HSE06's valence-band top lies 0.83 eV below r²SCAN's, and its conduction-band bottom 0.37 eV above r²SCAN's, whose gap is 3.94 eV with the supercell's settings. Unless it is said below, a deep level stays put while those edges move, so its depth changes by that edge's shift.", "The formation energies and levels are from single points in our DFT code with r²SCAN, at the same k-point, on the structures that VASP relaxed: the perfect cell's and the defect's at charges of +1, 0 and −1, and also as the trapped electron distorts it. The elements' energies are our DFT code's too, as the chemical potentials are. The structures, the spins, the orbitals that decide which states count and the relaxation that follows a capture are VASP's. So are r²SCAN's own gap and band edges above.", "The charges' crossing (+1/−1) lies 4.63 eV above the valence-band top.", "At a charge of +1, it has 4 O at 1.76 Å, where Ga had 4 O at 1.81 to 1.85 Å. At a charge of −1, it has 3 O at 1.89 to 1.93 Å, where Ga had 4 O at 1.81 to 1.85 Å (of which 1 O is now 2.86 Å away), and lies 0.3 Å off the site, and one O atom has moved 1.4 Å away from the defect's site. At a charge of 0 the defect has the localised electron. 35% of its orbital is on one Ge, with 52% in all on three O nearby. The Ge's 4 bonds to O, of 1.76 Å, lengthen by between 0.09 and 0.18 Å. At one O, the angle between its two bonds closes from 130° to 111°.", "The following capture's numbers are only for information, and aren't settled, since the energy of one of its two charges isn't. At a charge of 0 the defect can capture a hole from the valence-band top, which frees 4.39 eV. The atoms then move, by 5.1 amu^½ Å in mass-weighted distance, and give 2.31 eV to phonons, so the emission peaks at 2.08 eV. Of that relaxation, 0.36 eV is the correction for the cell's size, mostly for the ions' polarisation beyond it. The motion and its forces are only those within the cell. By the forces that set off that motion, the phonons' mean energy is 54 meV, and so the Huang–Rhys factor is 43. That makes the band 0.83 eV wide at half its height in the cold, and 0.94 eV at 300 K. The two states' parabolas cross 0.47 eV up, which is the classical barrier to capture without light. Any error in HSE06's gap passes into these energies.", "At a charge of 0 the electron is loosely trapped. In our tests such ones came out up to 1.1 eV deeper than in HSE06, so that charge's energy and levels aren't settled.", "These numbers aren't settled, and are only for information. The charges that came out stable are +1, 0 and −1. With the Fermi level at the valence-band top, the formation energy came out at 0.92 eV at a charge of 0. A localised carrier's energy is from an orbital of the distorted cell without it, and moves with its band edge from r²SCAN to HSE06. Counted from the valence-band top, the runs put the level (+1/0) at 4.39 eV and the level (0/−1) at 4.87 eV.", "O₂ is taken as no richer than at 1000 K and 1 bar, and all else is at 0 K. With the Fermi level less than 3.47 eV above the valence-band top its energy is below zero, so it would form until it had pushed the Fermi level back.", "Only the nearest neighbours are listed, so longer bonds may be left out. HSE06 often makes so wide a gap too narrow, by a few tenths of an eV or, in the widest, by over 2 eV, so levels may lie further from one edge or both than is given, and one just inside the true gap may be missed. The edges' error also passes into the formation energies of charged states, and of those with a shallow or localised carrier."]}, "run_times": {"this_property": ["Our DFT code, r²SCAN single point (52 atoms, 16 k-points): 18 s on 16 vCPUs (AMD EPYC).", "Our DFT code, r²SCAN single point, 5 runs (104 atoms, 1 k-point): from 80 s to 6.9 min (both of those: charged cell) on 4 vCPUs (Intel Xeon), summing to 16 min.", "Our DFT code, HSE06 single point (52 atoms, 8 k-points): 2.4 min on 32 vCPUs (AMD EPYC).", "Our DFT code, r²SCAN single point with band energies (52 atoms, 36 k-points, bands at 4 k-points): 25 s on 16 vCPUs (AMD EPYC).", "Our DFT code, r²SCAN single point with band energies (52 atoms, 36 k-points, bands at 12 k-points): 3.0 min on 4 vCPUs (Intel Xeon).", "Our DFT code, r²SCAN DFPT Γ-point phonons, permittivity and Born charges with their ground state (52 atoms, 16 k-points, further k-points of its own for the field's response): 5.2 min on 16 vCPUs (AMD EPYC).", "pydefect, finite-size charge corrections, 18 runs: 2 to 4 s each on 4 vCPUs (AMD EPYC), summing to 42 s.", "Its runs, timed or not, include those on the perfect crystal, and any on an element, but not those behind its hull of competing phases."]}}